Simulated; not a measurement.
{"formula": "Pd3CuAl4", "space_group": "P4/mmm", "property": "Bader charges", "method": {"name": "r²SCAN, with Bader's analysis of the density", "program": "our DFT code", "known_error": "In our tests on over 100 crystals, our DFT code's and VASP's mean charges of an element differed by 0.01 e in the median, and by about 0.3 e at most, in perchlorates, where our DFT code's match a calculation with all the electrons."}, "notes": ["Sites are numbered by element in the order of the structure's list, and are given only where an element's atoms differ by 0.05 e or more.", "A Bader charge is not an oxidation state: in a salt it's usually smaller, and in an alloy it also counts how the atoms share the space.", "Our own script averages the atoms' charges, and gives any maximum of the density on a bond between two like atoms of a non-metal or metalloid to those atoms.", "Electrons between the atoms, as in an electride, count as an atom's unless the density has a maximum there."], "caution": "The crystal's structure or ground state is in some doubt; see the notes after the results.", "structure": {"cell": {"a": 3.034, "c": 12.077}, "sites": [["Pd", "1a", 0, 0, 0], ["Pd", "2g", 0, 0, 0.2568], ["Cu", "1b", 0, 0, 0.5], ["Al", "2h", 0.5, 0.5, 0.1269], ["Al", "2h", 0.5, 0.5, 0.38]], "relaxed_in": "r²SCAN", "starting_structure": "a calculated one from the Alexandria database"}, "values": {"mean_charges_e": {"Pd": -1.88, "Cu": -1.26, "Al": 1.72}, "charges_of_unlike_sites_e": {"Al1": 1.8, "Al2": 1.65}, "mean_basin_volumes_Å3": {"Pd": 21.9, "Cu": 17.4, "Al": 7.0}}, "ground_state": {"method": "r²SCAN", "program": "our DFT code", "energy_above_hull_meV_per_atom": 27, "magnetic_order": "none"}, "notes_on_the_results": {"notes": ["The remaining notes are on the crystal's structure and ground state.", "Another structure of this formula, one built by analogy with a form of Pd₃PtAl₄, in space group R3, lies 27 meV per atom below the crystal."]}, "run_times": {"this_property": ["Our DFT code, r²SCAN single point with Bader charges (8 atoms, 768 k-points): 27 s on 4 vCPUs (Intel Xeon)."]}}